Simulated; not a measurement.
{"fragment": "Al(C2H5)2F", "formula": "AlC4H10F", "face": "Al₃Ta(110)", "about": "Part of a network of reactions for the thermal atomic layer deposition of Al3Ta on itself. The slab was cut from the crystal at rev-vdW-DF2's lattice (a = 3.846, c = 8.550 Å), and is 8.1 Å thick, with its lowest 57% of atoms held and Al outermost. In rev-vdW-DF2 it had the lowest surface energy of 23 endings of 9 low-index faces that aren't polar, each in its smallest cell, at chemical potentials midway between those of the film's equilibria with its two neighbouring solids. In rev-vdW-DF2's tests of this slab with Cl, CO and an adatom, a finer k-mesh than the energies' moved an energy of adsorption by up to 0.01 eV (0.7%), a wider cell (where the site was the same) by 0.01 eV (0.6%), and more held layers by 0.04 eV (2.3%), where the percentages are of those energies' mean size.", "method": "Plane-wave PAW DFT. rev-vdW-DF2 made the structures and vibrations, from starts that learned potentials proposed, and r²SCAN+rVV10, optB88-vdW and RPBE are single points on those structures. optB88-vdW is close kin to rev-vdW-DF2, so their agreement shows little, and RPBE has no dispersion, so it binds large fragments too weakly. A star marks what is adsorbed. Each fragment is alone in its cell on a clean face, where a film that grows is crowded and rough. Energies are electronic, with no zero-point energy unless they say so. The slab is Al66Ta18, with its lowest 48 atoms held, in a cell of 1.40 nm² by 27.5 Å, with a dipole correction. Its k-mesh is 2×2 shifted for structures and 3×3 for energies, which are extrapolated from a Gaussian smearing of 0.2 eV. Each energy had a search for lower electronic states. rev-vdW-DF2's also tested for a magnet, and the other methods have spin only where it found one. Free molecules and solids were relaxed in rev-vdW-DF2 too, in cells and meshes of their own, and each method has one cutoff for them and the slab. Atoms count as bonded within 1.22 times the sum of their covalent radii plus 0.1 Å, and hollows of different stacking aren't told apart. Wavenumbers are with the slab held still, so by the reduced mass the stretch of a bond to one of its atoms is too low, by up to about half where that atom is much the lighter.", "search": "The learned potential PET-MAD relaxed 112 starts, which were made by docking it at random sites. It then tried 96 changes to the lowest. Another learned potential relaxed 144 more starts. DFT relaxed 5 of the proposed structures.", "known_errors": ["Against 9 binding energies of H, O and small molecules on Ru, Rh and Ir, derived from measurements, the mean absolute error was 0.33 eV (29% of the mean size) in rev-vdW-DF2, 0.49 (43%) in r²SCAN+rVV10, 0.33 (29%) in optB88-vdW and 0.29 (25%) in RPBE. In rev-vdW-DF2, all of them were too strong. RPBE's error is mostly that of NH₃ and two alkanes, which it binds too weakly or not at all. In rev-vdW-DF2, 7 differences between them of over 0.2 eV (0.61 on average) were 25% off, and 100% had the right sign. So rev-vdW-DF2 missed our pass mark (0.2 eV and 25%, with differences under 50% off and 85% right in sign). Trends between faces are barely tested. No measured case had a halogen, a precursor or a large ligand, or was on Mo or a compound.", "In all 26 whole reactions that were checked against tabulated enthalpies (of metal halides, carbonyls and RuO₄), all four methods put the way from the gaseous precursor to the film too far uphill, by a mean 1.6 to 1.9 eV a molecule (47% to 57% of the mean size). Their spread doesn't show this error, and how it's shared among the steps is unknown.", "A random 75 early fragments were searched again, about three times as hard and from another seed. In rev-vdW-DF2 that found a state over 0.1 eV lower (3% of a mean formation energy) in 6 of them, by at most 0.8 eV. The larger ones among them had had about 50 to 65 starts on PET-MAD, where later ones have 112."], "first_starts_that_became_something_else_on_PET-MAD": {"Al(C2H5)F* + C2H5*": 3}, "adsorption_energy_eV": {"reaction": "Al(C2H5)2F(g) → Al(C2H5)2F*", "rev-vdW-DF2": -1.74, "r²SCAN+rVV10": -2.01, "optB88-vdW": -1.74, "RPBE": -0.67, "range": "1.34 eV, 87% of their mean size (0.27 eV without RPBE)", "signs": "agree"}, "formation_energy_eV": {"reaction": "Al(solid) + 4 CH4(g) + HF(g) → Al(C2H5)2F* + 3.5 H2(g)", "rev-vdW-DF2": -0.23, "r²SCAN+rVV10": -0.18, "optB88-vdW": -0.48, "RPBE": 1.26, "range": "1.74 eV, 324% of their mean size (0.30 eV without RPBE)", "signs": "differ, but only by RPBE's"}, "desorption": {"about": "Whole, by detailed balance with an ideal gas, assuming that every collision sticks with no barrier, on 15 sites a nm². It may react sooner. The adsorbate's atoms vibrate harmonically on a rigid slab, with imaginary modes and those under 50 cm⁻¹ raised to that, which understates the entropy of what is loosely bound.", "°C": [200, 300, 400], "rev-vdW-DF2_zero_point_change_on_adsorbing_eV": 0.0, "free_energy_of_adsorption_at_10_Pa_eV": {"rev-vdW-DF2": [-0.3, 0.0, 0.29], "r²SCAN+rVV10": [-0.56, -0.27, 0.02], "optB88-vdW": [-0.3, -0.01, 0.29], "RPBE": [0.77, 1.07, 1.36]}, "log10_rate_constant_per_s": {"rev-vdW-DF2": [0.7, 3.8, 6.0], "r²SCAN+rVV10": [-2.1, 1.5, 4.0], "optB88-vdW": [0.7, 3.8, 6.0], "RPBE": [12.1, 13.2, 14.0], "range": [14.2, 11.7, 10.0], "range_without_RPBE": [2.8, 2.3, 2.0]}}, "in_rev-vdW-DF2": {"bonded": "Al to 2 Al and 1 Ta; C to 1 Al; F to 1 Al", "bonds_to_the_slab_Å": {"Al1–Al(s)": [2.62, 2.77], "Al1–Ta(s)": [2.82], "C2–Al(s)": [2.19], "F16–Al(s)": [1.88]}, "own_bonds_Å": {"Al1–C2": 2.26, "C2–C5": 1.53, "Al1–C9": 1.98, "C9–C12": 1.53, "Al1–F16": 1.88}, "bader_charge_e": -0.94, "bader_charges_e": {"Al1": 1.58, "C2": -0.82, "C5": 0.03, "C9": -0.64, "C12": 0.03, "F16": -0.96}, "work_function_eV": {"clean": 4.01, "with_it": 3.84}, "d_band_centre_of_the_bonded_atoms_when_clean_eV": 0.47, "largest_move_of_a_slab_atom_Å": 0.16, "wavenumbers_cm-1": "35 57 75 91 106 116 143 158 170 193 228 254 268 303 350 365 429 522 591 608 880 893 929 946 983 986 1166 1177 1197 1210 1353 1362 1385 1391 1417 1420 1442 1449 2846 2882 2885 2900 2927 2935 2946 2957 2980 2995", "poses_and_their_eV_above_it_on_the_structures_mesh": [["Al to 2 Al and 1 Ta; C to 1 Al; F to 1 Al", 0.0], ["Al to 4 Al and 1 Ta; C to 1 Al; F to 1 Al", 0.01]], "structure_Å": "Al1 0.00 0.00 1.58; C2 1.35 1.66 2.32; H3 0.52 1.60 3.05; H4 1.43 2.76 2.19; C5 2.63 1.13 2.97; H6 3.53 1.46 2.42; H7 2.67 0.03 3.00; H8 2.75 1.50 4.00; C9 0.06 -1.18 3.17; H10 0.13 -0.53 4.06; H11 0.98 -1.78 3.16; C12 -1.16 -2.11 3.31; H13 -2.11 -1.55 3.33; H14 -1.11 -2.72 4.23; H15 -1.22 -2.83 2.48; F16 -1.45 1.16 1.85; Ta(s) -0.12 -0.43 -1.21; Al(s) -1.57 1.71 0.06; Al(s) 1.32 1.74 0.13"}, "run_times": ["a search for a fragment's poses with the learned potential PET-MAD (100 atoms): 1,151 s on 16 vCPUs (Intel Xeon).", "relaxations with a learned potential, and not DFT (100 atoms): 33 s on one shared H100.", "rev-vdW-DF2 relaxation of a slab, 6 runs (84 to 100 atoms): 35 to 677 s each on 16 vCPUs (AMD EPYC, Intel Xeon).", "rev-vdW-DF2 single point on a slab, with a search for lower electronic states, 4 runs (84 to 100 atoms): 17 to 666 s each on 16 vCPUs (AMD EPYC, Intel Xeon).", "r²SCAN+rVV10 single point on a slab, with a search for lower electronic states, 2 runs (84 to 100 atoms): 101 to 398 s each on 16 vCPUs (AMD EPYC, Intel Xeon).", "optB88-vdW single point on a slab, with a search for lower electronic states, 2 runs (84 to 100 atoms): 38 to 60 s each on 16 vCPUs (AMD EPYC).", "RPBE single point on a slab, with a search for lower electronic states, 2 runs (84 to 100 atoms): 43 to 146 s each on 16 vCPUs (AMD EPYC, Intel Xeon).", "rev-vdW-DF2 force constants of an adsorbate by finite differences in the DFT code, 3 runs (100 atoms): 1,005 to 2,901 s each on 16 vCPUs (AMD EPYC, Intel Xeon)."]}